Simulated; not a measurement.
{"formula": "AgBr", "space_group": "Fm-3m", "property": "spin–orbit splittings at the band edges", "method": {"name": "r²SCAN with spin–orbit coupling", "program": "dft", "known_error": "In our tests on 11 semiconductors with no atom heavier than tellurium, r²SCAN's split-off energies were typically 5% under the measured ones (in Carrier and Wei, arXiv:cond-mat/0403409), while its gaps are usually too narrow, and its spin splittings have had only one test against measurement (Sakano et al., arXiv:1205.3005)."}, "notes": ["The bands, and so the gap, were made self-consistent with spin–orbit coupling, with no atom moved.", "The crystal has an inversion, which with time reversal keeps every level twofold, so no band's spins are split.", "The remaining notes are on the crystal's structure and ground state.", "r²SCAN puts Cu's and Ag's filled d levels too high, so such a compound's gap is typically 1 to 2 eV too narrow, and can close."], "values": {"r²SCAN_gap_without_the_coupling_eV": 1.29, "r²SCAN_gap_with_the_coupling_eV": 1.21, "valence_top_at": "L", "conduction_bottom_at": "Γ", "valence_spin_splitting_meV": 0, "valence_spin_splitting_coefficient_α_eV_Å": 0, "conduction_spin_splitting_meV": 0, "conduction_spin_splitting_coefficient_α_eV_Å": 0}, "measured": ["The measured band gap is 2.69 eV, an indirect gap, at 4.2 K, by optical absorption, on a pure crystal, taken here to be of the form with space group Fm-3m (Joesten, thesis, 1966).", "A measured gap includes the effects of vibrations and of spin–orbit coupling, which usually narrow it, and an optical one is lower again by the exciton's binding. Where the gap is indirect, a value that isn't said to be direct or indirect may be the lowest direct gap.", "Measured: band gap 2.5 eV (powder, UV-vis diffuse reflectance).", "Measured: band gap 2.68 eV (indirect)."], "structure": {"cell": {"a": 5.786}, "sites": [["Ag", "4a", 0, 0, 0], ["Br", "4b", 0.5, 0.5, 0.5]], "relaxed_in": "r²SCAN", "starting_structure": "a measured one from the Crystallography Open Database"}, "ground_state": {"method": "r²SCAN", "program": "dft", "energy_above_hull_meV_per_atom": 0, "magnetic_order": "none"}, "notes_on_the_results": {"notes": ["Without the coupling, neither edge is a threefold level that lies clear of the other bands, so no split-off energy is given."]}, "run_times": {"this_property": ["r²SCAN+SOC single point with band energies (2 atoms, 6×6×6 k-mesh, with a search for the band edges over many further k-points): 5 s on 4 vCPUs (AMD EPYC)."]}}